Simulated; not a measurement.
{"formula": "Ca3Au2Ga4", "space_group": "C2/m", "property": "plasma frequency and Fermi velocity", "method": {"name": "r²SCAN", "program": "The DFT code and BoltzTraP2 26.3.1", "known_error": "In our tests on 28 metals, its plasma frequencies missed the measured ones by 13% in the median and were mostly too high, most of all in the magnets Fe and FeSn, at 1.7 and 2.6 times the measured."}, "notes": ["BoltzTraP2 interpolated the bands from 2235 irreducible k-points. The sums over the Fermi surface are at 300 K, without spin–orbit coupling. The plasma frequency is Drude's, unscreened. All electrons are taken to have one mean free path λ, which isn't calculated. Correlations that make electrons heavier are left out."], "values": {"plasma_frequency_eV": 3.69, "rms_fermi_velocity_1e5_m_per_s": 5.24, "resistivity_times_mean_free_path_1e-16_ohm_m2": 20.9, "lowest_plasma_frequency_eV": 2.64, "highest_plasma_frequency_eV": 4.4, "resistivity_times_mean_free_path_along_best_axis_1e-16_ohm_m2": 14.9, "resistivity_times_mean_free_path_along_worst_axis_1e-16_ohm_m2": 36.0}, "structure": {"cell": {"a": 10.825, "b": 4.45, "c": 8.651, "beta": 111.84}, "sites": [["Ca", "2a", 0, 0, 0], ["Ca", "4i", 0.3191, 0, 0.3517], ["Au", "4i", 0.4021, 0, 0.7328], ["Ga", "4i", 0.0169, 0, 0.3593], ["Ga", "4i", 0.2549, 0, 0.9202]], "relaxed_in": "r²SCAN", "starting_structure": "a calculated one from the Alexandria database"}, "ground_state": {"method": "r²SCAN", "program": "dft", "energy_above_hull_meV_per_atom": 14, "magnetic_order": "none"}, "notes_on_the_results": {"notes": ["The plasma frequency is 4.40 eV along b, 3.80 at 3° from c and 2.64 at 3° from the normal to the bc plane, with a root mean square of 3.69. On their own k-mesh, these sums have 0.41 states per eV and atom at the Fermi level.", "The resistivity times λ is 14.9 × 10⁻¹⁶ Ω m² along b, 20.4 at 9° from c and 36.0 at 9° from the normal to the bc plane, with a harmonic mean of 20.9."]}, "run_times": {"this_property": ["r²SCAN single point with band energies, 8 runs (9 atoms, 240 k-points): from 14 s (bands at 134 k-points) to 27 s (bands at 1,118 k-points) on 16 vCPUs (AMD EPYC), summing to 2.9 min.", "BoltzTraP2, band interpolation and Boltzmann transport, 4 runs (9 atoms, 5 bands): from 5 s (134 irreducible k-points) to 22 s (2,235 irreducible k-points) on 4 vCPUs (AMD EPYC), summing to 40 s.", "Together these used 50 vCPU-minutes."]}}